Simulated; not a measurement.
{"formula": "Ni6Ga5", "space_group": "C2/m", "property": "electric field gradients and quadrupole couplings", "method": {"name": "r²SCAN", "program": "our DFT code", "known_error": "In our tests on 74 crystals, 83 quadrupole couplings of various elements lay typically 10% from the measured ones, and within 25% four times in five, though small ones can be far off."}, "notes": ["The gradients are for atoms at rest. Vzz is the tensor's principal value of largest size. A coupling is the size of eQVzz/h, for the isotope's tabulated quadrupole moment Q (Stone, IAEA, INDC(NDS)-0833, 2021). A site's number counts its element's sites in the structure's order."], "caution": "Some of these results are doubtful; see the notes after them.", "structure": {"cell": {"a": 9.843, "b": 7.764, "c": 7.467, "beta": 109.54}, "sites": [["Ni", "4e", 0.25, 0.25, 0], ["Ni", "4g", 0, 0.2416, 0], ["Ni", "4i", 0.0845, 0, 0.797], ["Ni", "4i", 0.372, 0, 0.491], ["Ni", "8j", 0.2111, 0.2573, 0.3252], ["Ga", "4i", 0.134, 0, 0.4945], ["Ga", "4i", 0.1655, 0, 0.1415], ["Ga", "4i", 0.3549, 0, 0.8868], ["Ga", "8j", 0.046, 0.303, 0.7044]], "relaxed_in": "r²SCAN", "starting_structure": "a guess, made by putting other elements into another crystal's structure, and relaxing or resizing it with learned potentials"}, "values": {"sites": {"Ni1": {"Vzz_1e21_V_per_m2": -2.34, "asymmetry": 0.9, "isotope": "61Ni", "quadrupole_coupling_size_MHz": 9.16, "highest_NQR_line_MHz": 5.16}, "Ni2": {"Vzz_1e21_V_per_m2": -2.55, "asymmetry": 0.8, "isotope": "61Ni", "quadrupole_coupling_size_MHz": 9.98, "highest_NQR_line_MHz": 5.5}, "Ni3": {"Vzz_1e21_V_per_m2": 0.96, "asymmetry": 0.84, "isotope": "61Ni", "quadrupole_coupling_size_MHz": 3.75, "highest_NQR_line_MHz": 2.08}, "Ni4": {"Vzz_1e21_V_per_m2": 3.83, "asymmetry": 0.58, "isotope": "61Ni", "quadrupole_coupling_size_MHz": 15.0, "highest_NQR_line_MHz": 7.91}, "Ni5": {"Vzz_1e21_V_per_m2": 2.34, "asymmetry": 0.66, "isotope": "61Ni", "quadrupole_coupling_size_MHz": 9.17, "highest_NQR_line_MHz": 4.91}, "Ga1": {"Vzz_1e21_V_per_m2": -5.06, "asymmetry": 0.72, "Vzz_axis": "towards a neighbouring Ni", "isotope": "69Ga", "quadrupole_coupling_size_MHz": 20.9, "highest_NQR_line_MHz": 11.3}, "Ga2": {"Vzz_1e21_V_per_m2": 7.97, "asymmetry": 0.94, "Vzz_axis": "along a (towards a neighbouring Ni)", "isotope": "69Ga", "quadrupole_coupling_size_MHz": 32.9, "highest_NQR_line_MHz": 18.7}, "Ga3": {"Vzz_1e21_V_per_m2": -10.7, "asymmetry": 0.52, "Vzz_axis": "along b", "isotope": "69Ga", "quadrupole_coupling_size_MHz": 44.4, "highest_NQR_line_MHz": 23.2}, "Ga4": {"Vzz_1e21_V_per_m2": 12.1, "asymmetry": 0.44, "Vzz_axis": "at 85° to its shortest bond (to Ni)", "isotope": "69Ga", "quadrupole_coupling_size_MHz": 49.8, "highest_NQR_line_MHz": 25.7}}}, "ground_state": {"method": "r²SCAN", "program": "our DFT code", "energy_above_hull_meV_per_atom": 6, "magnetic_order": "none"}, "notes_on_the_results": {"notes": ["By Löwdin's projections, Ga2's p orbital along the axis of Vzz holds 0.73 electrons, and the two across it 0.88 each on average; Ga3's p orbital along the axis of Vzz holds 0.97 electrons, and the two across it 0.72 each on average; Ga4's p orbital along the axis of Vzz holds 0.59 electrons, and the two across it 0.87 each on average. These counts move charge from anions to cations, so they compare only between sites with like neighbours, and to about 0.03 electron. In our tests such counts followed large changes of a gradient, but not always those of about 10%.", "The gradient at Ni1, Ni2, Ni3, Ni4 and Ni5 is less sure than the known error says. In our repeats of gradients over 0.3 × 10²¹ V/m² that passed our other checks, our DFT code's and VASP's sizes differed by over a quarter at 17 of 48 sites of Ni and 12 of 44 of Ir, against 4% of all others.", "At Ni1, Ni2, Ni3, Ni4 and Ni5, a coarser mesh of k-points may change the gradient by up to a quarter, or by 0.04 × 10²¹ V/m² where it is small.", "Where the asymmetry is near 1, Vzz's sign and axis say little."]}, "run_times": {"this_property": ["Our DFT code, r²SCAN single point with electric field gradients, 2 runs (22 atoms): 1.7 min (384 k-points) and 2.1 min (700 k-points) on 16 vCPUs (Intel Xeon).", "Our DFT code, r²SCAN single point (22 atoms, 384 k-points): 86 s on 16 vCPUs (Intel Xeon).", "Together these used 85 vCPU-minutes."]}}